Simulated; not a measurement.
{"material": "Os(0001) on CaSnO₃(001) (orthorhombic perovskite structure)", "family": "metal films on oxides and halides", "design": {"metal": "Os(0001)", "substrate": "CaSnO3(001)"}, "interface": "Os(0001) on CaSnO₃(001) (orthorhombic perovskite structure)", "metal_structure": "hcp", "model": "A clean film on a clean face, at 0 K. It is strained to a common cell with at least six of its atoms to a layer, and never to a smaller one or a multiple of that, even where the two lattices match, so it usually meets the face at many different sites. The work of adhesion is the work to part them, or twice the metal's surface energy if that is less. The contact angle follows from it by the Young–Dupré equation.", "method": "r²SCAN+rVV10 with PAW at 450 eV, in the DFT code. The learned potential PET-MAD searched for the face's reconstruction and the film's placing, and DFT relaxed the lowest that it found, with the ceramic's lower half held and the film's outer layers rigid. There is no dipole correction. Each material's crystal and surface energy, and an insulator's band edges, were calculated once beforehand, and aren't among this design's timed runs.", "check_against_measurements": {"summary": "The work of adhesion was compared with published wetting, mostly read at second hand (Harding 1970, Ogino 1973, Li 1992, Gladkikh 2015, and others). Nearly all is of liquid drops, whose works were divided by 0.78, the median ratio of the liquids' measured tensions to the calculated surface energies. On 46 pairs, changes were 0.73 J/m² off, against 0.84 for predicting none, but changes of substrate alone were no better than predicting none, and Fe, Co and Ni on silica came out about 1 J/m² too low. So the least change is supported only for a change of metal. A single contact angle, fitted to all pairs, does better, at 0.60. Pairs that reacted in the laboratory were left out, though some are allowed here, such as Ti on MgO. The angle was not scored, and the height and the barrier are unchecked. Three pairs that were found later, on Y₂O₃ and BaTiO₃, were missed by 0.4 to 0.6 J/m², and leave those figures nearly as they are. Only 16 of the listed crystals were compared, so the rest are unchecked, as are films of Sb, Bi and compounds.", "properties": {"work of adhesion": {"bar": "missed, with an error in a change of 0.73 J/m² where at most 0.45 was allowed, and 73% of signs right where 80% were needed", "least_change_taken_as_resolved": "0.8 J/m²"}}, "failed": {"a work of adhesion's change between two substrates": "an error in a change of 0.68 J/m², against a bar of 0.45 and 0.60 for predicting no change"}}, "warnings": ["A barrier below about 1 eV may be no barrier at all, since r²SCAN's Fermi level stops near its own conduction edge, which lies up to 0.8 eV below HSE06's."], "work_of_adhesion_J_per_m2": 2.1, "work_to_part_J_per_m2": 2.1, "work_to_part_before_sides_relax_J_per_m2": 3.45, "work_to_part_by_PET_MAD_J_per_m2": 1.54, "given_back_as_sides_relax_J_per_m2": {"film": 0.08, "ceramic": 1.27}, "contact_angle_degrees": 115, "metal_surface_energy_J_per_m2": 3.64, "ceramic_surface_energy_mean_of_both_faces_J_per_m2": 1.63, "first_layer_above_highest_ceramic_atom_angstrom": 1.5, "first_layer_to_nearest_ceramic_atom": {"Os–O": {"least_angstrom": 2.0, "mean_angstrom": 2.49, "film_atoms": 14, "film_atoms_near_the_least": 9, "near_means_within_angstrom": 0.35}, "Os–Ca": {"least_angstrom": 3.04, "mean_angstrom": 3.53, "film_atoms": 14, "film_atoms_near_the_least": 5, "near_means_within_angstrom": 0.35}, "Os–Sn": {"least_angstrom": 2.72, "mean_angstrom": 3.32, "film_atoms": 14, "film_atoms_near_the_least": 4, "near_means_within_angstrom": 0.35}}, "in_the_top_angstrom_of_a_cell_of_the_bare_face": "3 O, 2 Ca and 2 Sn", "area_angstrom2": 89.2, "film_principal_strains": [0.0409, -0.0513], "angle_as_laid_between_film_shortest_in_plane_bond_and_face_shortest_repeat_degrees": 24.8, "k_mesh": [3, 3, 1], "electron_barrier_with_HSE06_edges_eV": 0.89, "ceramic_HSE06_gap_on_its_mesh_eV": 4.28, "barrier_range_over_the_middle_atoms_eV": 0.76, "barrier_definition": "The bulk's HSE06 conduction edge, lined up on the electrostatic potential at the slab's middle atoms, less the slab's r²SCAN+rVV10 Fermi level. The range is the span of those atoms' line-ups. That span is between single sites of a thin, relaxed slab, and isn't the mean's error. In 173 test designs the innermost atoms alone moved the mean by at most about 0.25 eV.", "bulk_HSE06_and_r2SCAN_edges_seconds_on_16_CPUs": 194, "crystals": ["CaSnO₃ is indexed in Pnma, with a = 5.670 Å, b = 7.870 Å, c = 5.498 Å, as DFT relaxed it. It started from the Crystallography Open Database's entry 9015404, which PET-MAD relaxed first."], "structure_relaxed_by_PET_MAD": {"cell_angstrom": [[5.67, 7.87, 0.0], [-5.67, 7.87, 0.0], [0.0, 0.0, 29.449]], "elements": ["O", "O", "O", "O", "O", "O", "Ca", "Ca", "Sn", "Sn", "Sn", "Sn", "Ca", "Ca", "O", "O", "O", "O", "O", "O", "O", "O", "O", "O", "O", "O", "Ca", "Ca", "Sn", "Sn", "Sn", "Sn", "Ca", "Ca", "O", "O", "O", "O", "O", "O", "O", "O", "O", "O", "O", "O", "Ca", "Ca", "Sn", "Sn", "Sn", "Sn", "Ca", "Ca", "O", "O", "O", "O", "O", "O", "O", "O", "O", "O", "O", "O", "Ca", "Ca", "Sn", "Sn", "Sn", "Sn", "Ca", "Ca", "O", "O", "O", "O", "O", "O", "Os", "Os", "Os", "Os", "Os", "Os", "Os", "Os", "Os", "Os", "Os", "Os", "Os", "Os", "Os", "Os", "Os", "Os", "Os", "Os", "Os", "Os", "Os", "Os", "Os", "Os", "Os", "Os", "Os", "Os", "Os", "Os", "Os", "Os", "Os", "Os", "Os", "Os", "Os", "Os", "Os", "Os", "Os", "Os", "Os", "Os", "Os", "Os", "Os", "Os", "Os", "Os", "Os", "Os", "Os", "Os"], "positions_angstrom": [[-0.964, 11.722, 5.5], [-0.964, 3.852, 5.5], [-0.964, 7.945, 5.5], [4.706, 7.945, 5.5], [2.537, 5.898, 5.722], [-3.133, 5.898, 5.722], [0.12, 1.964, 6.239], [0.12, 9.834, 6.239], [-2.663, 7.784, 6.45], [3.008, 7.784, 6.45], [-2.663, 11.884, 6.45], [-2.663, 4.014, 6.45], [0.145, 13.769, 5.983], [0.145, 5.899, 5.983], [-3.16, 9.834, 6.548], [2.511, 9.834, 6.548], [1.186, 4.284, 7.424], [1.186, 12.154, 7.424], [1.186, 7.514, 7.425], [-4.485, 7.514, 7.425], [-1.792, 12.158, 8.237], [-1.792, 4.288, 8.237], [3.878, 7.512, 8.238], [-1.792, 7.512, 8.238], [-0.253, 9.835, 8.521], [-0.253, 1.965, 8.521], [2.519, 5.899, 9.153], [-3.151, 5.899, 9.153], [-5.653, 7.876, 9.113], [0.018, 7.876, 9.113], [0.017, 3.926, 9.112], [0.017, 11.796, 9.112], [-2.563, 9.836, 9.19], [3.108, 9.836, 9.19], [0.235, 5.901, 9.661], [0.235, 13.771, 9.661], [1.697, 3.507, 10.229], [1.697, 11.377, 10.229], [-3.973, 8.298, 10.229], [1.697, 8.298, 10.229], [-1.099, 11.382, 10.829], [-1.086, 3.546, 10.846], [-1.093, 8.267, 10.85], [4.582, 8.272, 10.853], [3.09, 5.9, 11.404], [-2.622, 5.913, 11.398], [0.305, 1.982, 11.808], [0.326, 9.836, 11.776], [-2.795, 7.874, 11.914], [2.85, 7.873, 11.893], [-2.791, 11.795, 11.901], [-2.807, 3.944, 11.882], [-0.218, 13.768, 11.964], [-0.229, 5.896, 11.961], [-3.06, 9.831, 12.43], [2.662, 9.847, 12.403], [1.233, 4.392, 13.1], [1.177, 12.21, 13.018], [1.172, 7.435, 13.032], [-4.453, 7.437, 13.174], [-1.596, 12.166, 13.587], [-1.562, 4.37, 13.582], [4.046, 7.51, 13.579], [-1.657, 7.446, 13.649], [-0.272, 9.794, 13.976], [-0.061, 2.01, 14.099], [2.736, 5.894, 14.51], [-3.117, 5.835, 14.509], [-5.704, 7.908, 14.759], [0.074, 7.919, 14.76], [0.096, 3.98, 14.79], [0.063, 11.652, 14.755], [-2.531, 9.792, 14.587], [3.239, 9.988, 14.536], [0.684, 5.974, 15.405], [0.222, 13.691, 15.309], [2.207, 3.702, 15.74], [2.032, 11.623, 15.461], [-3.592, 8.12, 16.03], [1.919, 8.524, 15.488], [1.761, 8.891, 17.435], [2.097, 11.656, 17.447], [0.118, 13.486, 17.404], [-1.96, 15.036, 17.535], [4.486, 12.783, 17.516], [2.609, 14.558, 17.507], [0.459, 16.202, 17.393], [4.205, 10.083, 17.541], [4.982, 15.77, 17.463], [2.885, 17.242, 17.616], [0.954, 19.058, 17.392], [5.293, 18.461, 17.433], [3.34, 20.181, 17.424], [6.887, 13.939, 17.474], [3.256, 8.757, 19.594], [3.629, 11.521, 19.602], [1.632, 13.224, 19.556], [-0.41, 14.896, 19.577], [6.066, 12.619, 19.576], [4.082, 14.358, 19.619], [1.999, 15.978, 19.66], [0.04, 17.729, 19.609], [6.501, 15.498, 19.57], [4.466, 17.158, 19.641], [2.458, 18.887, 19.609], [1.194, 10.389, 19.562], [-0.786, 12.132, 19.543], [2.814, 21.614, 19.579], [1.741, 8.908, 21.794], [2.146, 11.719, 21.794], [0.121, 13.405, 21.794], [-1.904, 15.092, 21.794], [4.576, 12.843, 21.794], [2.551, 14.53, 21.794], [0.526, 16.216, 21.794], [4.171, 10.032, 21.794], [4.981, 15.654, 21.794], [2.956, 17.34, 21.794], [0.931, 19.027, 21.794], [5.386, 18.465, 21.794], [3.361, 20.151, 21.794], [7.006, 13.968, 21.794], [3.226, 8.721, 23.949], [3.631, 11.532, 23.949], [1.606, 13.218, 23.949], [-0.419, 14.904, 23.949], [6.062, 12.656, 23.949], [4.036, 14.342, 23.949], [2.011, 16.029, 23.949], [-0.014, 17.715, 23.949], [6.466, 15.466, 23.949], [4.441, 17.153, 23.949], [2.416, 18.839, 23.949], [1.201, 10.407, 23.949], [-0.824, 12.094, 23.949], [2.821, 21.65, 23.949]]}, "structure_relaxed_by_DFT": {"cell_angstrom": [[5.67, 7.87, 0.0], [-5.67, 7.87, 0.0], [0.0, 0.0, 29.449]], "elements": ["O", "O", "O", "O", "O", "O", "Ca", "Ca", "Sn", "Sn", "Sn", "Sn", "Ca", "Ca", "O", "O", "O", "O", "O", "O", "O", "O", "O", "O", "O", "O", "Ca", "Ca", "Sn", "Sn", "Sn", "Sn", "Ca", "Ca", "O", "O", "O", "O", "O", "O", "O", "O", "O", "O", "O", "O", "Ca", "Ca", "Sn", "Sn", "Sn", "Sn", "Ca", "Ca", "O", "O", "O", "O", "O", "O", "O", "O", "O", "O", "O", "O", "Ca", "Ca", "Sn", "Sn", "Sn", "Sn", "Ca", "Ca", "O", "O", "O", "O", "O", "O", "Os", "Os", "Os", "Os", "Os", "Os", "Os", "Os", "Os", "Os", "Os", "Os", "Os", "Os", "Os", "Os", "Os", "Os", "Os", "Os", "Os", "Os", "Os", "Os", "Os", "Os", "Os", "Os", "Os", "Os", "Os", "Os", "Os", "Os", "Os", "Os", "Os", "Os", "Os", "Os", "Os", "Os", "Os", "Os", "Os", "Os", "Os", "Os", "Os", "Os", "Os", "Os", "Os", "Os", "Os", "Os"], "positions_angstrom": [[-0.964, 11.722, 5.5], [-0.964, 3.852, 5.5], [-0.964, 7.945, 5.5], [4.706, 7.945, 5.5], [2.537, 5.898, 5.722], [-3.133, 5.898, 5.722], [0.12, 1.964, 6.239], [0.12, 9.834, 6.239], [-2.663, 7.784, 6.45], [3.008, 7.784, 6.45], [-2.663, 11.884, 6.45], [-2.663, 4.014, 6.45], [0.145, 13.769, 5.983], [0.145, 5.899, 5.983], [-3.16, 9.834, 6.548], [2.511, 9.834, 6.548], [1.186, 4.284, 7.424], [1.186, 12.154, 7.424], [1.186, 7.514, 7.425], [-4.485, 7.514, 7.425], [-1.792, 12.158, 8.237], [-1.792, 4.288, 8.237], [3.878, 7.512, 8.238], [-1.792, 7.512, 8.238], [-0.253, 9.835, 8.521], [-0.253, 1.965, 8.521], [2.519, 5.899, 9.153], [-3.151, 5.899, 9.153], [-5.653, 7.876, 9.113], [0.018, 7.876, 9.113], [0.017, 3.926, 9.112], [0.017, 11.796, 9.112], [-2.563, 9.836, 9.19], [3.108, 9.836, 9.19], [0.235, 5.901, 9.661], [0.235, 13.771, 9.661], [1.697, 3.507, 10.229], [1.697, 11.377, 10.229], [-3.973, 8.298, 10.229], [1.697, 8.298, 10.229], [-1.108, 11.362, 10.801], [-1.098, 3.521, 10.815], [-1.096, 8.287, 10.822], [4.576, 8.291, 10.824], [3.111, 5.897, 11.374], [-2.6, 5.909, 11.358], [0.312, 1.987, 11.817], [0.348, 9.84, 11.772], [-2.783, 7.866, 11.906], [2.862, 7.869, 11.887], [-2.786, 11.794, 11.89], [-2.798, 3.944, 11.875], [-0.22, 13.756, 11.99], [-0.234, 5.911, 11.986], [-3.056, 9.826, 12.4], [2.677, 9.842, 12.386], [1.22, 4.369, 13.041], [1.184, 12.199, 12.972], [1.202, 7.424, 13.009], [-4.442, 7.435, 13.125], [-1.598, 12.158, 13.556], [-1.555, 4.364, 13.544], [4.084, 7.491, 13.536], [-1.634, 7.414, 13.586], [-0.242, 9.777, 13.935], [-0.052, 2.01, 14.105], [2.732, 5.898, 14.472], [-3.113, 5.824, 14.494], [-5.669, 7.894, 14.733], [0.078, 7.914, 14.772], [0.106, 3.985, 14.769], [0.068, 11.629, 14.752], [-2.508, 9.813, 14.55], [3.245, 9.978, 14.531], [0.689, 5.94, 15.353], [0.216, 13.688, 15.249], [2.143, 3.695, 15.681], [2.03, 11.621, 15.406], [-3.583, 8.134, 15.936], [1.99, 8.441, 15.477], [1.762, 8.912, 17.418], [2.104, 11.652, 17.409], [0.113, 13.466, 17.385], [-1.959, 15.059, 17.474], [4.501, 12.774, 17.46], [2.597, 14.599, 17.471], [0.471, 16.204, 17.372], [4.203, 10.099, 17.486], [4.991, 15.757, 17.44], [2.897, 17.245, 17.547], [0.973, 19.071, 17.424], [5.308, 18.491, 17.406], [3.333, 20.185, 17.39], [6.882, 13.953, 17.457], [3.243, 8.752, 19.536], [3.63, 11.529, 19.55], [1.623, 13.233, 19.507], [-0.415, 14.913, 19.511], [6.059, 12.644, 19.543], [4.064, 14.344, 19.552], [2.01, 16.004, 19.616], [0.015, 17.721, 19.554], [6.488, 15.504, 19.541], [4.462, 17.182, 19.572], [2.442, 18.87, 19.557], [1.196, 10.405, 19.533], [-0.804, 12.122, 19.51], [2.818, 21.638, 19.521], [1.726, 8.918, 21.698], [2.131, 11.729, 21.698], [0.106, 13.416, 21.698], [-1.919, 15.102, 21.698], [4.561, 12.853, 21.698], [2.536, 14.54, 21.698], [0.511, 16.226, 21.698], [4.156, 10.043, 21.698], [4.966, 15.664, 21.698], [2.941, 17.35, 21.698], [0.916, 19.037, 21.698], [5.371, 18.475, 21.698], [3.346, 20.161, 21.698], [6.992, 13.978, 21.698], [3.211, 8.731, 23.854], [3.616, 11.542, 23.854], [1.591, 13.228, 23.854], [-0.434, 14.915, 23.854], [6.046, 12.666, 23.854], [4.021, 14.352, 23.854], [1.996, 16.039, 23.854], [-0.029, 17.725, 23.854], [6.452, 15.477, 23.854], [4.426, 17.163, 23.854], [2.401, 18.85, 23.854], [1.186, 10.418, 23.854], [-0.839, 12.104, 23.854], [2.806, 21.66, 23.854]]}, "notes_on_the_results": {"warnings": ["The ceramic's top, from which the height is taken, is at its highest O, and 0.40 Å above the bare face's. Of the atoms in its outer 1 Å, 2 of 6 O have risen by 0.14 to 0.40 Å, 4 of 4 Sn have risen by 0.14 to 0.18 Å, 1 of 6 O has sunk by 0.13 Å and 4 of 4 Ca have sunk by 0.25 to 0.58 Å. The rest have kept their heights within 0.1 Å."]}, "run_times": ["search of a film's placings with PET-MAD (136 atoms): 115 s on 16 vCPUs (Intel Xeon).", "r²SCAN+rVV10 relaxation of a slab, 5 runs (56 to 136 atoms): 38 to 1,271 s each on 16 vCPUs (AMD EPYC, Intel Xeon).", "r²SCAN+rVV10 levels of a slab (136 atoms): 127 s on 16 vCPUs (AMD EPYC)."]}